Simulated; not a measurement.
{"series": "Knocking atoms off α-cristobalite SiO₂(101) with 4.9 single silanols per nm², then modified (added HF: 6 in the cell, or 3.7 per nm²), along the normal", "what_changes": "the kicked atoms", "about": "These values are gathered from the members' own records, and the series may have further members that aren't given here. A pair of members is compared in the methods that have both. The methods disagree on it if two put it in opposite orders, each by more than any stated margin, and it's otherwise too close to tell if one is within that margin. Signs are counted likewise. A percentage is null where the mean size is within the margin. Agreement between methods doesn't show that they're right.", "quantities": [{"quantity": "the least kick that takes it off, in eV", "methods_and_checks": ["Molecular dynamics in r²SCAN in VASP, on few k-points, with each threshold found to within 3%. Where surfaces are compared, each has one site, chosen for its few bonds to the host, and beside a foreign atom if any is. It needn't be the easiest site. A group's atoms all get the same velocity, and the threshold for a recoil of just one of them could be quite different. A sample was searched again in other functionals. Three thresholds in r²SCAN were checked against electron-beam damage. A threshold's largest part is the energy to free an atom, which was checked by 24 elements' cohesive energies, without zero-point or spin–orbit terms. In r²SCAN those are a mean of 0.36 eV (6%) off, and the differences between elements 0.51 eV (25%), of which 94% have the right sign. The three thresholds meet the marks that were set beforehand, and those differences miss theirs, of 20%. Neither check has a surface of this sort, so it's unchecked."], "members": [{"member": "H from atom 108, with 1 bond to F", "note": "HF leaves. Its own record lists doubts.", "r²SCAN": 3.82, "PBEsol": 6.6, "RPBE": 3.55}, {"member": "HF from atom 107, with 0 bonds to the rest", "note": "FH(OH₂) leaves. Its own record lists doubts.", "r²SCAN": 1.33}]}, {"quantity": "the frozen removal energy, in eV", "methods_and_checks": ["In VASP, on few k-points. The energy to take the kicked atoms far away with every atom frozen, theirs and the slab's, as single points on the r²SCAN structure. The slab and the free atoms are each neutral, and each the lowest that a few starting spins led to. The other methods start from r²SCAN's electronic states, and only rVV10 has long-range dispersion. Nothing relaxes, so it's more than a desorption energy. It can't be measured."], "members": [{"member": "H from atom 108, with 1 bond to F", "note": "Its own record lists doubts.", "r²SCAN": 6.21, "r²SCAN+rVV10": 6.23, "PBEsol": 6.37, "RPBE": 5.8, "HSE06": 6.38}, {"member": "HF from atom 107, with 0 bonds to the rest", "note": "Its own record lists doubts.", "r²SCAN": 1.33, "r²SCAN+rVV10": 1.41, "PBEsol": 1.38, "RPBE": 0.94, "HSE06": 1.23}], "agreement": {"margin": 0.1, "all methods": {"on_each_member's_sign": {"agree": 2, "disagree": 0}, "on_each_pair's_order": {"agree": 1, "disagree": 0}}, "r²SCAN+rVV10 against r²SCAN": {"on_each_member's_sign": {"agree": 2, "disagree": 0}, "on_each_pair's_order": {"agree": 1, "disagree": 0}, "mean_difference": 0.05, "mean_absolute_difference_as_percent_of_the_mean_size": 1.3, "mean_absolute_difference_in_changes_between_members_as_percent_of_their_mean_size": 1.2}, "PBEsol against r²SCAN": {"on_each_member's_sign": {"agree": 2, "disagree": 0}, "on_each_pair's_order": {"agree": 1, "disagree": 0}, "mean_difference": 0.105, "mean_absolute_difference_as_percent_of_the_mean_size": 2.8, "mean_absolute_difference_in_changes_between_members_as_percent_of_their_mean_size": 2.3}, "RPBE against r²SCAN": {"on_each_member's_sign": {"agree": 2, "disagree": 0}, "on_each_pair's_order": {"agree": 1, "disagree": 0}, "mean_difference": -0.4, "mean_absolute_difference_as_percent_of_the_mean_size": 10.6, "mean_absolute_difference_in_changes_between_members_as_percent_of_their_mean_size": 0.4}, "HSE06 against r²SCAN": {"on_each_member's_sign": {"agree": 2, "disagree": 0}, "on_each_pair's_order": {"agree": 1, "disagree": 0}, "mean_difference": 0.035, "mean_absolute_difference_as_percent_of_the_mean_size": 3.6, "mean_absolute_difference_in_changes_between_members_as_percent_of_their_mean_size": 5.5}}}]}